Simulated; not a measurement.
{"formula": "TbPS4", "space_group": "I4_1/acd", "property": "effective masses", "method": {"name": "r²SCAN without spin–orbit coupling or phonons, as the bare bands' conductivity masses, averaged over each edge's carriers at 300 K", "program": "Our DFT code and BoltzTraP2 26.3.1", "known_error": "We have no test with 4f electrons in the core, and in our tests against HSE06 with spin–orbit coupling, r²SCAN's mean masses were 8% off for the electrons of 12 semiconductors and 13% off for the holes of nine, which were mostly too light."}, "notes": ["A carrier's mass is the harmonic mean over directions.", "The distance to the next band is the least at one k-point, among the states within 0.1 eV of the edge.", "Real 4f levels, which are left out, can lie within the gap, and then take the place of a band edge.", "Spin–orbit coupling splits a degenerate valence top, and can make the holes' density-of-states mass lighter.", "Coordinates of k are in the reciprocal axes of the conventional cell.", "The remaining notes are on the crystal's structure and ground state.", "Tb is calculated as trivalent, with its 4f electrons held in the core, so their moment and levels are left out. Its PAW file is pslibrary's, regenerated with an added f projector that was set by agreement with VASP.", "The gap in r²SCAN is usually too narrow, but the 4f levels that are left out, above all Pr's and Tb's, can really lie inside a wide gap, and make the real one narrower still."], "values": {"electron_mass_mₑ": 1.8, "electron_masses_by_direction_mₑ": {"in the ab plane": 1.9, "along c": 1.5}, "electron_density_of_states_mass_mₑ": 3.9, "effective_density_of_conduction_states_at_300_K_per_cm3": 1.9e+20, "conduction_bottom_at": "near k = (0.27, 0.07, 1)", "distance_to_the_next_conduction_band_eV": 0.0, "hole_mass_mₑ": 1.6, "hole_masses_by_direction_mₑ": {"in the ab plane": 2.2, "along c": 1.1}, "hole_density_of_states_mass_mₑ": 2.5, "effective_density_of_valence_states_at_300_K_per_cm3": 9.7e+19, "valence_top_at": "zone-boundary point k = (0, 0, 1)", "distance_to_the_next_valence_band_eV": 0.0}, "structure": {"origin_choice": 2, "cell": {"a": 10.755, "c": 19.102}, "sites": [["Tb", "8a", 0, 0.25, 0.375], ["Tb", "8b", 0, 0.25, 0.125], ["P", "16e", 0.0376, 0, 0.25], ["S", "32g", 0.0662, 0.0038, 0.839], ["S", "32g", 0.0884, 0.1134, 0.0031]], "relaxed_in": "r²SCAN", "starting_structure": "a measured one from the Crystallography Open Database"}, "ground_state": {"method": "r²SCAN", "program": "our DFT code", "energy_above_hull_meV_per_atom": 0, "magnetic_order_without_4f_moments": "none"}, "notes_on_the_results": {"notes": ["Two bands meet at the valence top, to within 5 meV."]}, "run_times": {"this_property": ["Our DFT code, r²SCAN single point with band energies, 7 runs (48 atoms, 16 k-points): from 8 s (bands at 1 k-point) to 2.4 min (bands at 320 k-points) on 16 vCPUs (AMD EPYC), summing to 8.4 min.", "BoltzTraP2, band interpolation and Boltzmann transport (48 atoms, 14 bands, 346 irreducible k-points): 6 s on 4 vCPUs (AMD EPYC).", "Together these used 2.2 vCPU-hours."]}}